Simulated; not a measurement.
{"formula": "Ca2NiRhGe2", "space_group": "P-4m2", "property": "relaxed structure and formation energy", "method": {"name": "r²SCAN", "program": "dft", "known_error": "On magnetic metals in our tests, it missed measured formation enthalpies by 0.08 eV per atom and volumes by 2% on average. Its competing phases and elements may have used any of our builds. Put on one zero, their energies agreed within 0.13 meV per atom in nine of ten, but about one magnetic run in fifty ended in another state."}, "notes": ["A learned potential took the relaxation's first steps, and DFT finished it. No distortion of lower symmetry was looked for, except any that an order of spins or orbitals brings, so the crystal may be unstable against one.", "The hull is built from a list of measured and predicted phases of these elements, in the same method. Most of those were relaxed by a learned potential and then loosely by DFT, which in a few left the potential's cell as it was.", "In our tests the cohesive energies of 22 transition metals missed by 0.4 eV per atom on average, and a compound carries its elements' errors in proportion.", "The states at the Fermi level are averaged over about 0.1 eV.", "The formation energy is relative to fcc Ca, ferromagnetic fcc Ni, fcc Rh and diamond Ge.", "Our list of phases has no other structure of this formula, so none was compared."], "caution": "Some of these results are doubtful; see the notes after them.", "structure": {"cell": {"a": 4.167, "c": 6.806}, "sites": [["Ca", "2g", 0, 0.5, 0.3227], ["Ni", "1a", 0, 0, 0], ["Rh", "1b", 0.5, 0.5, 0], ["Ge", "2g", 0, 0.5, 0.8044]], "relaxed_in": "r²SCAN", "before_relaxation": {"source": "a calculated one from the Open Quantum Materials Database", "space_group": "P-4m2", "cell": {"a": 4.226, "c": 6.763}, "sites": [["Ca", "2g", 0, 0.5, 0.324], ["Ni", "1a", 0, 0, 0], ["Rh", "1b", 0.5, 0.5, 0], ["Ge", "2g", 0, 0.5, 0.8043]]}}, "values": {"formation_energy_eV_per_atom": -0.656, "energy_above_hull_meV_per_atom": 52, "cohesive_energy_eV_per_atom": 4.33, "band_gap_eV": 0.0, "states_at_fermi_level_per_eV_per_atom": 0.57, "unenhanced_sommerfeld_coefficient_mJ_per_K2_per_mol_of_atoms": 1.35, "density_g_per_cm3": 5.44, "volume_Å3_per_atom": 19.7, "magnetic_order": "ferromagnetic", "kind_of_order_is_decided_in_this_method": false, "net_moment_μB_per_formula_unit": 0.88, "dimensions_of_bonding": 3, "is_polar": false, "nearest_neighbours_Å": {"Ni–Ge": 2.47, "Rh–Ge": 2.47, "Ca–Ni": 3.03}, "neighbours": {"Ca": "2 Ni at 3.03 Å, 2 Rh at 3.03 Å, 6 Ge (4 at 3.07, 1 at 3.28 and 1 at 3.53 Å) and 4 Ca at 3.81 Å", "Ni": "4 Ge at 2.47 Å, 4 Rh at 2.95 Å and 4 Ca at 3.03 Å", "Rh": "4 Ge at 2.47 Å, 4 Ni at 2.95 Å and 4 Ca at 3.03 Å", "Ge": "2 Ni at 2.47 Å, 2 Rh at 2.47 Å and 5 Ca (4 at 3.07 and 1 at 3.28 Å) [1 more Ca at 3.53 Å]"}, "shortest_distances_of_other_pairs_Å": {"Ge–Ge": 3.97}, "lowest_mixture_of_other_formulas": [{"formula": "CaNiGe", "space_group": "P2_1/c", "share_of_atoms": 0.5, "formation_energy_eV_per_atom": -0.585, "structure_is_from": "Alexandria"}, {"formula": "Ca3Rh2Ge2", "space_group": "Pbcm", "share_of_atoms": 0.292, "formation_energy_eV_per_atom": -0.805, "structure_is_from": "Alexandria"}, {"formula": "CaRh2Ge2", "space_group": "I4/mmm", "share_of_atoms": 0.208, "formation_energy_eV_per_atom": -0.867, "structure_is_from": "the Materials Project"}], "energy_above_that_mixture_meV_per_atom": 52}, "notes_on_the_results": {"notes": ["The magnetic order is undecided, since the lowest states are too close to rank with confidence. DFT often gives a metal weak moments that the real one lacks, so this one's may not be real."]}, "run_times": {"relaxation_and_ground_state": ["The learned potential PET-OMat, first guess at the structure, which DFT may not use (6 atoms): 10 s on 4 vCPUs (Intel Xeon).", "r²SCAN single point, 13 runs: from 10 s (6 atoms, 294 k-points, light settings) to 43 s (6 atoms, 784 k-points, spin-polarised) on 4 vCPUs (AMD EPYC), summing to 5.1 min.", "r²SCAN single point, 8 runs (spin-polarised): from 12 s (12 atoms, 144 k-points, light settings) to 53 s (24 atoms, 196 k-points) on 16 vCPUs (AMD EPYC), summing to 3.6 min.", "r²SCAN relaxation, 2 runs (6 atoms, spin-polarised): 18 s (720 k-points, 4 steps) and 19 s (384 k-points, 6 steps) on 16 vCPUs (AMD EPYC).", "r²SCAN single point with band energies (6 atoms, 784 k-points, bands at 186 k-points, spin-polarised): 15 s on 16 vCPUs (AMD EPYC).", "Together these used 92 vCPU-minutes."]}}